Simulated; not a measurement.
{"formula": "Cu2FeAlO4", "space_group": "P-3m1", "property": "band gap and magnetic moments under pressure", "method": {"name": "r²SCAN+U (U = 2.5 eV on Fe), from cells of slightly less and more volume with the shape and atoms relaxed, at 0 K", "program": "dft", "known_error": "In our tests of r²SCAN on nine mostly stiff crystals without moments, the gap's dE/d ln V was on average 1.0 eV from the measured one and its dE/dP 7 meV per GPa, though a soft crystal's error per GPa can be many times that, and those tests say nothing of a magnet's slopes."}, "notes": ["The remaining notes are on the crystal's structure and ground state.", "r²SCAN binds monovalent Cu in oxides too weakly against divalent Cu and the metal, by about 0.1 eV for each Cu atom in our test against measurement. So it makes Cu₂O unstable against CuO and Cu, though the real one is stable.", "In our tests on oxides, the gap in r²SCAN with a U missed measured ones by 0.5 eV on average, and was about as often too wide as too narrow.", "r²SCAN+U can choose the wrong magnetic order, or give one to a crystal that really has none."], "caution": "The crystal's structure or ground state is in some doubt; see the notes after the results.", "values": {"gap_slope_with_pressure_meV_per_GPa": -9.7, "gap_slope_with_log_volume_eV": 1.58, "least_direct_gap_slope_with_log_volume_eV": 1.21, "log_moment_slope_with_log_volume": 0.07, "hydrostatic_bulk_modulus_GPa": 162}, "structure": {"cell": {"a": 2.933, "c": 11.41}, "sites": [["Cu", "2d", "1/3", "2/3", 0.2546], ["Fe", "1a", 0, 0, 0], ["Al", "1b", 0, 0, 0.5], ["O", "2d", "1/3", "2/3", 0.0943], ["O", "2d", "1/3", "2/3", 0.4176]], "relaxed_in": "r²SCAN+U (U = 2.5 eV on Fe)", "starting_structure": "a calculated one from the Open Quantum Materials Database"}, "ground_state": {"method": "r²SCAN+U", "program": "dft", "energy_above_hull_meV_per_atom": 28, "band_gap_eV": 0.93, "magnetic_order": "antiferromagnetic"}, "notes_on_the_results": {"notes": ["With 2% less and more volume (steps of 0.02 in ln V), and the shape and atoms relaxed, in the same magnetic order, the pressure changes by +3.37 and −3.12 GPa, which is a bulk modulus of 162 GPa. Each 1% of volume changes a by 0.44% and c by 0.12%.", "The r²SCAN+U gap changes by −33 meV when squeezed and by +30 meV when stretched, so dE/d ln V is 1.58 eV and dE/dP is −9.7 meV per GPa.", "The least direct gap changes by −26 meV when squeezed and by +23 meV when stretched, so its dE/d ln V is 1.21 eV and its dE/dP is −7.5 meV per GPa.", "The integral of the spin density's size, which is 0.59 μB per atom, changes by −0.15% when squeezed and by +0.14% when stretched, so d ln m/d ln V is 0.07.", "The remaining notes are on the crystal's structure and ground state.", "A non-collinear magnetic order, of which none was calculated, is likely to be lower."]}, "run_times": {"this_property": ["r²SCAN+U relaxation in a fixed cell, 7 runs (32 atoms, 120 k-points, spin-polarised): from 49 s (3 steps) to 82 s (4 steps) on 16 vCPUs (Intel Xeon), summing to 7.8 min.", "r²SCAN+U single point with band energies, 3 runs (32 atoms, 120 k-points, bands at 45 k-points, spin-polarised): 38 to 61 s each on 16 vCPUs (Intel Xeon), summing to 2.4 min.", "Together these used 2.7 vCPU-hours."]}}